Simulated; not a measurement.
{"step": "CH3CHCHC* → CH3CCHC* + H*", "face": "NiSi(010)", "about": "Part of a network of reactions for the thermal atomic layer deposition of NiSi on itself. The slab was cut from the crystal at rev-vdW-DF2's lattice (a = 5.156, b = 3.364, c = 5.600 Å), and is 6.7 Å thick, with its lowest 40% of atoms held and Ni and Si outermost. In rev-vdW-DF2 its surface energy is 16% above that of the lowest face that was tried, (111), at chemical potentials midway between those of the film's equilibria with its two neighbouring solids. In rev-vdW-DF2's tests of this slab with Cl, CO and an adatom, a finer k-mesh than the energies' moved an energy of adsorption by up to 0.01 eV (0.9%), a wider cell (where the site was the same) by 0.05 eV (3.9%), and more held layers by 0.03 eV (2.3%), where the percentages are of those energies' mean size. Large adsorbates in the wide cell also shift the top atoms sideways, by up to 0.5 Å, which those tests don't cover. ", "method": "Plane-wave PAW DFT in our DFT code. rev-vdW-DF2 made the structures and vibrations, from starts that learned potentials proposed, and r²SCAN+rVV10, optB88-vdW and RPBE are single points on those structures. optB88-vdW is close kin to rev-vdW-DF2, so their agreement shows little, and RPBE has no dispersion, so it binds large fragments too weakly. A star marks what is adsorbed. Each fragment is alone in its cell on a clean face, where a film that grows is crowded and rough. Energies are electronic, with no zero-point energy unless they say so. The slab is Ni40Si40, with its lowest 32 atoms held, in a cell of 1.16 nm² by 25 Å, with a dipole correction. Its k-mesh is 2×2 shifted for structures and 3×3 shifted for energies, which are extrapolated from a Gaussian smearing of 0.2 eV. Each energy had a search for lower electronic states. rev-vdW-DF2's also tested for a magnet, and the other methods have spin only where it found one. Wavenumbers are with the slab held still, so by the reduced mass the stretch of a bond to one of its atoms is too low, by up to about half where that atom is much the lighter. Reactants and products are each at their lowest found, and apart, from runs that aren't among those timed here. Atoms count as bonded within 1.22 times the sum of their covalent radii plus 0.1 Å, and hollows of different stacking aren't told apart.", "search": "The learned potential PET-MAD began 18 scans and 40 guesses with the bonds half made, and refined the lowest, which it also tried at 24 other places. Another learned potential climbed from 32 copies of the lowest tops. DFT tried 3 of the lowest paths, and a lower one may exist. Moves between sites and conformers are taken to be faster than the step. One calculator jumped between all these structures, which is the likely cause of any warning on its trajectory's energy.", "known_errors": ["Against 15 barriers of small molecules on Ru, Rh, Ir and NiAl, derived from measurements (three are those of functionals that match molecular beams, one of them RPBE), the mean absolute error was 0.41 eV (46% of the mean size) in rev-vdW-DF2, 0.50 (55%) in r²SCAN+rVV10, 0.35 (39%) in optB88-vdW and 0.16 (18%) in RPBE. On average rev-vdW-DF2 put the 7 from the gas 0.56 eV (77%) too low, the 5 splittings on the surface 0.29 eV (31%) too low and the 3 recombinations 0.28 eV (22%) too high. In rev-vdW-DF2, 29 differences between them of over 0.2 eV (0.87 on average) were 58% off, and 86% had the right sign. So rev-vdW-DF2 missed our pass mark (0.2 eV and 25%, with differences under 50% off and 85% right in sign). RPBE met it. Trends between faces are barely tested. No measured case had a halogen, a precursor or a large ligand, or was on Mo or a silicide.", "A random 162 steps were searched again on PET-MAD alone, about three times as hard and from another seed. In rev-vdW-DF2 its top was over 0.1 eV lower (about 14% of a typical barrier) in 24, and that much higher in 11. Only 10 of the lower ones were converged saddles that lead to the products, and those were at most 0.5 eV lower.", "As a test of the program alone, VASP made r²SCAN+rVV10 single points on the same structures for 1099 steps of smaller fragments without spin. Its barriers differed from our DFT code's by a mean 0.004 eV (0.6% of their mean size), and by at most 0.03."], "outcome": "The top is a saddle that was converged on DFT's forces, with a negative curvature along its mode. DFT relaxations from its two sides gave the structures before and after it. Those could stop at 0.05 eV/Å, so either may be a shelf and no true minimum.", "top_above_the_reactants_eV": {"rev-vdW-DF2": 1.27, "r²SCAN+rVV10": 1.33, "optB88-vdW": 1.35, "RPBE": 1.4, "range": "0.13 eV, 10% of their mean size (0.08 eV without RPBE)"}, "reaction_energy_eV": {"rev-vdW-DF2": 0.1, "r²SCAN+rVV10": 0.01, "optB88-vdW": 0.12, "RPBE": 0.21, "range": "0.20 eV, 182% of their mean size (0.11 eV without RPBE)", "signs": "too near zero to tell"}, "rates": {"about": "By transition-state theory, at kT/h over the highest in free energy of the top and the two sides, with no tunnelling, diffusion or count of equivalent paths. Where two fragments meet, a constant is per site, and is to be multiplied by both coverages. The adsorbate's atoms vibrate harmonically on a rigid slab, with imaginary modes and those under 50 cm⁻¹ raised to that, which understates the entropy of what is loosely bound.", "°C": [200, 300, 400], "forward": {"rev-vdW-DF2_zero_point_change_to_the_top_eV": -0.16, "rev-vdW-DF2_prefactor_over_the_top_at_300_°C_per_s": "6.2e+12", "log10_rate_constant_per_s": {"rev-vdW-DF2": [0.9, 3.0, 4.5], "r²SCAN+rVV10": [0.2, 2.5, 4.1], "optB88-vdW": [0.0, 2.3, 3.9], "RPBE": [-0.6, 1.8, 3.5], "range": [1.5, 1.2, 1.0], "range_without_RPBE": [0.9, 0.7, 0.6]}}, "backward": {"rev-vdW-DF2_zero_point_change_to_the_top_eV": -0.04, "rev-vdW-DF2_prefactor_over_the_top_at_300_°C_per_s": "5.9e+12", "log10_rate_constant_per_s": {"rev-vdW-DF2": [0.7, 2.9, 4.4], "r²SCAN+rVV10": [-0.9, 1.5, 3.2], "optB88-vdW": [0.1, 2.4, 3.9], "RPBE": [0.5, 2.6, 4.2], "range": [1.6, 1.4, 1.2], "range_without_RPBE": [1.6, 1.4, 1.2]}}}, "in_rev-vdW-DF2": {"apart": {"CH3CHCHC*": "C to 1 Ni and 2 Si; C to 1 Ni; C to 1 Si", "CH3CCHC*": "C to 1 Ni and 2 Si; C to 1 Ni; C to 1 Ni and 1 Si", "H*": "H to 1 Si"}, "along_the_path": {"before": {"eV_against_the_top_on_the_structures_mesh": -1.21, "parting_C4–H5_Å": 1.1, "bonded": "C to 1 Ni and 2 Si; C to 1 Ni; C to 1 Si"}, "top": {"eV_against_the_top_on_the_structures_mesh": 0.0, "parting_C4–H5_Å": 1.74, "bonded": "C to 1 Ni and 2 Si; C to 1 Ni; C to 1 Ni and 1 Si; H to 1 Ni"}, "after": {"eV_against_the_top_on_the_structures_mesh": -0.78, "parting_C4–H5_Å": 2.67, "bonded": "C to 1 Ni and 2 Si; C to 1 Ni; C to 1 Ni and 1 Si; H to 2 Ni"}}, "at_the_top": {"bonds_to_the_slab_Å": {"C1–Si(s)": [1.9, 1.91], "C1–Ni(s)": [2.15], "C2–Ni(s)": [2.09], "C4–Si(s)": [1.92], "C4–Ni(s)": [2.14], "H5–Ni(s)": [1.51]}, "own_bonds_Å": {"C1–C2": 1.43, "C2–H3": 1.1, "C2–C4": 1.5, "C4–C6": 1.52, "C6–H7": 1.1, "C6–H8": 1.1, "C6–H9": 1.1}, "bader_charge_e": -2.12, "bader_charges_e": {"C1": -1.37, "C2": -0.1, "H3": 0.05, "C4": -0.68, "H5": -0.1, "C6": 0.04, "H7": 0.01, "H8": 0.01, "H9": 0.01}, "work_function_eV": {"clean": 5.01, "with_it": 4.55}, "d_band_centre_of_the_bonded_atoms_when_clean_eV": -1.77, "largest_move_of_a_slab_atom_Å": 0.21, "wavenumbers_cm-1": "772i 152 182 261 283 304 380 444 457 494 559 683 775 901 1004 1055 1122 1184 1299 1355 1426 1432 1853 2911 2961 2971 3003", "structure_Å": "C1 0.00 0.00 0.83; C2 0.97 0.79 1.52; H3 1.58 0.31 2.31; C4 1.05 2.28 1.54; H5 2.75 2.67 1.61; C6 0.92 2.92 2.92; H7 -0.12 2.83 3.26; H8 1.57 2.42 3.66; H9 1.18 3.99 2.89; Si(s) 0.39 -1.74 0.15; Si(s) -1.49 0.79 -0.05; Ni(s) 1.90 -0.01 -0.17; Si(s) 0.46 3.30 0.03; Ni(s) 2.63 2.46 0.11"}}, "run_times": ["a search for a fragment's poses with the learned potential PET-MAD (89 atoms): 494 s on 16 vCPUs (AMD EPYC).", "a search for a step's saddles with the learned potential PET-MAD (89 atoms): 702 s on 16 vCPUs (Intel Xeon).", "rev-vdW-DF2 search for a saddle and its ends in our DFT code, with the learned potential PET-MAD choosing the steps, 2 runs (89 atoms): 675 to 1,161 s each on 16 vCPUs (Intel Xeon).", "rev-vdW-DF2 relaxation of a slab in our DFT code (80 atoms): 40 s on 16 vCPUs (Intel Xeon).", "rev-vdW-DF2 single point on a slab in our DFT code, with a search for lower electronic states, 3 runs (80 to 89 atoms): 38 to 709 s each on 16 vCPUs (Intel Xeon).", "r²SCAN+rVV10 single point on a slab in our DFT code, with a search for lower electronic states, 2 runs (80 to 89 atoms): 139 to 477 s each on 16 vCPUs (AMD EPYC, Intel Xeon).", "optB88-vdW single point on a slab in our DFT code, with a search for lower electronic states, 2 runs (80 to 89 atoms): 35 to 41 s each on 16 vCPUs (AMD EPYC).", "RPBE single point on a slab in our DFT code, with a search for lower electronic states, 2 runs (80 to 89 atoms): 28 to 64 s each on 16 vCPUs (AMD EPYC).", "searches for saddles and their ends with a learned potential, and not DFT (89 atoms): 37 s on one shared H100.", "rev-vdW-DF2 force constants of an adsorbate by finite differences in our DFT code, 2 runs (89 atoms): 679 to 731 s each on 16 vCPUs (AMD EPYC, Intel Xeon)."]}